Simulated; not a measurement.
{"formula": "Sb2Te2Se", "space_group": "R-3m", "property": "sound speeds, the Debye temperature, and rough estimates of the thermal conductivity", "method": {"name": "Christoffel's equation for sound, starting from the crystal as relaxed in vdW-DF3-opt2", "program": "VASP 6.6.1", "run_in": "vdW-DF3-opt2", "by_quantity": ["Debye temperature, longitudinal speed of sound, transverse speed of sound: vdW-DF3-opt2, from the elastic constants"], "in_general": "The elastic constants, from strained cells in the ground state's own method, give the speeds and the Debye temperature. Cahill's model gives the conductivity of a glass, and Slack's formula a rough one for the crystal, with no scattering calculated and the anharmonicity guessed from Poisson's ratio. In our test on 51 measured crystals, with r²SCAN's elastic constants, Slack's was typically off by a factor of 2.6, either way. The ground state's own program gives the stresses. Our own scripts fit the elastic constants to them, and apply the published formulas."}, "structure": {"cell": {"a": 4.226, "c": 29.741}, "sites": [["Sb", "6c", 0, 0, 0.3934], ["Te", "6c", 0, 0, 0.2145], ["Se", "3a", 0, 0, 0]], "relaxed_in": "vdW-DF3-opt2", "starting_structure": "a measured one from the Crystallography Open Database"}, "values": {"longitudinal_sound_speed_of_a_polycrystal_in_km/s": 3.24, "shear_sound_speed_of_a_polycrystal_in_km/s": 1.9, "Debye_mean_of_the_sound_speeds_in_km/s": 2.03, "highest_sound_speed_in_any_direction_in_km/s": 3.88, "lowest_sound_speed_in_any_direction_in_km/s": 1.51, "acoustic_impedance_of_a_polycrystal_in_MRayl": 20.2, "Debye_temperature_from_the_elastic_constants_in_K": 193, "least_lattice_thermal_conductivity_at_300_K_by_Cahill's_model_in_W/(m_K)": 0.39, "lattice_thermal_conductivity_at_300_K_by_Slack's_formula_in_W/(m_K)": 4.6}, "notes_on_the_results": {"notes": ["Sound, from the elastic constants by VASP's vdW-DF3-opt2: in a polycrystal 3.24 km/s lengthwise and 1.90 in shear, from a bulk modulus of 35.5 GPa, a shear modulus of 22.5 GPa and a density of 6.25 g/cm³. Its acoustic impedance is 20.2 MRayl.", "The three waves' speeds in km/s are 3.59, 2.58 and 1.53 along a; 2.57, 2.03 and 2.03 along c. Over all directions they range from 1.51 to 3.88.", "Debye temperature: 193 K, from a mean speed of 2.03 km/s, which is over the single crystal's directions and weights the slowest waves most.", "Cahill's model gives 0.39 W/(m K) at 300 K for the conductivity that its lattice would have as a glass, which is roughly the least that it could have.", "Slack's formula gives 4.6 W/(m K) at 300 K, for 5 atoms in the primitive cell and a Grüneisen parameter of 1.44, which is only guessed from Poisson's ratio, 0.24. No scattering of phonons was calculated."]}, "run_times": {"this_calculation": ["The learned potential PET-OMat, finite-difference Hessian to precondition DFT's relaxation, 5 runs (5 atoms): 9 to 11 s each on 4 vCPUs (AMD EPYC), summing to 50 s.", "VASP, vdW-DF3-opt2 relaxation in a fixed cell for the elastic constants, 5 runs (5 atoms, 16×16×16 k-mesh): from 16 min (2 steps) to 58 min (4 steps) on 16 vCPUs (AMD EPYC), summing to 3.4 h.", "VASP, vdW-DF3-opt2 single point for the elastic constants (5 atoms, 16×16×16 k-mesh): 7.5 min on 16 vCPUs (AMD EPYC).", "Together these used 56 vCPU-hours."]}}